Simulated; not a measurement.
{"formula": "Gd3Sb5O12", "space_group": "I-43m", "property": "Raman spectrum", "method": {"name": "harmonic modes at Γ, from force constants by displacements in r²SCAN", "program": "The DFT code, with our own scripts for the modes and their symmetries", "known_error": "In our tests on 11 magnets with a gap, ten of them with a U, half of 62 measured Raman lines were met within 1.2%, and nine in ten within 3.8%."}, "notes": ["Only a few kinds of bond are examined in naming a mode's motion, so it may also stretch others.", "At third order the DFT code takes a magnet only in a GGA without a U, whose gap is usually far too narrow, and the response may then be several times too large.", "The magnetic order has less symmetry than the atoms, and the modes are averaged over its domains, so any splitting that it causes is left out.", "Scattering by magnons is left out.", "The values leave out spin–orbit coupling.", "The remaining notes are on the crystal's structure and ground state.", "The gap in r²SCAN is typically 20 to 30% too narrow, by our tests.", "r²SCAN can choose the wrong magnetic order, or give one to a crystal that really has none."], "caution": "The crystal's structure or ground state is in some doubt; see the notes after the results.", "structure": {"cell": {"a": 10.886}, "sites": [["Gd", "12d", 0.25, 0.5, 0], ["Sb", "8c", 0.244, 0.244, 0.244], ["Sb", "12e", 0.2817, 0, 0], ["O", "24g", 0.0991, 0.0991, 0.3947], ["O", "24g", 0.1389, 0.1389, 0.6628]], "relaxed_in": "r²SCAN", "starting_structure": "a measured one from the Crystallography Open Database"}, "values": {"lines_allowed_by_symmetry": 32, "strongest_line_cm-1": null, "strongest_line_percent_of_area": null, "strongest_line_efficiency_1e-9_per_cm_per_sr": null, "total_efficiency_1e-9_per_cm_per_sr": null, "lines": [{"frequency_cm-1": 74, "symmetry": "T2", "kinetic_energy_and_motion": "Sb 57%, Gd 34%; bends Sb₁₀O₂₄ groups"}, {"frequency_cm-1": 92, "symmetry": "T2", "kinetic_energy_and_motion": "Sb 47%, Gd 42%"}, {"frequency_cm-1": 111, "symmetry": "E", "kinetic_energy_and_motion": "Sb 49%, Gd 39%; bends Sb₁₀O₂₄ groups"}, {"frequency_cm-1": 114, "symmetry": "T2", "kinetic_energy_and_motion": "Sb 65%, Gd 19%, O 16%; bends Sb₁₀O₂₄ groups"}, {"frequency_cm-1": 123, "symmetry": "E", "kinetic_energy_and_motion": "Sb 75%, O 25%; bends Sb₁₀O₂₄ groups"}, {"frequency_cm-1": 142, "symmetry": "T2", "kinetic_energy_and_motion": "Sb 44%, Gd 34%, O 21%"}, {"frequency_cm-1": 145, "symmetry": "A1", "kinetic_energy_and_motion": "Sb 89%; bends Sb₁₀O₂₄ groups"}, {"frequency_cm-1": 149, "symmetry": "T2", "kinetic_energy_and_motion": "Sb 47%, O 28%, Gd 25%"}, {"frequency_cm-1": 165, "symmetry": "A1", "kinetic_energy_and_motion": "Sb 91%; bends Sb₁₀O₂₄ groups"}, {"frequency_cm-1": 165, "symmetry": "T2", "kinetic_energy_and_motion": "Sb 51%, Gd 37%"}, {"frequency_cm-1": 198, "symmetry": "T2", "kinetic_energy_and_motion": "Sb 48%, Gd 37%"}, {"frequency_cm-1": 209, "symmetry": "E", "kinetic_energy_and_motion": "Gd 54%, Sb 39%"}, {"frequency_cm-1": 241, "symmetry": "T2", "kinetic_energy_and_motion": "O 62%, Gd 21%, Sb 16%; bends Sb₁₀O₂₄ groups"}, {"frequency_cm-1": 252, "symmetry": "T2", "kinetic_energy_and_motion": "O 78%, Sb 19%; bends Sb₁₀O₂₄ groups"}, {"frequency_cm-1": 253, "symmetry": "E", "kinetic_energy_and_motion": "O 79%, Sb 18%; bends Sb₁₀O₂₄ groups"}, {"frequency_cm-1": 290, "symmetry": "E", "kinetic_energy_and_motion": "O 100%; bends Sb₁₀O₂₄ groups"}, {"frequency_cm-1": 290, "symmetry": "T2", "kinetic_energy_and_motion": "O 79%, Sb 16%"}, {"frequency_cm-1": 313, "symmetry": "T2", "kinetic_energy_and_motion": "O 96%; bends Sb₁₀O₂₄ groups"}, {"frequency_cm-1": 330, "symmetry": "A1", "kinetic_energy_and_motion": "O 99%; bends Sb₁₀O₂₄ groups"}, {"frequency_cm-1": 338, "symmetry": "E", "kinetic_energy_and_motion": "O 92%; bends Sb₁₀O₂₄ groups"}, {"frequency_cm-1": 370, "symmetry": "A1", "kinetic_energy_and_motion": "O 93%; stretches Sb–O"}, {"frequency_cm-1": 371, "symmetry": "T2", "kinetic_energy_and_motion": "O 91%; stretches Sb–O"}, {"frequency_cm-1": 427, "symmetry": "T2", "kinetic_energy_and_motion": "O 94%; bends Sb₁₀O₂₄ groups"}, {"frequency_cm-1": 516, "symmetry": "E", "kinetic_energy_and_motion": "O 97%; bends Sb₁₀O₂₄ groups"}, {"frequency_cm-1": 539, "symmetry": "T2", "kinetic_energy_and_motion": "O 93%; stretches Sb–O"}, {"frequency_cm-1": 573, "symmetry": "E", "kinetic_energy_and_motion": "O 95%; stretches Sb–O"}, {"frequency_cm-1": 576, "symmetry": "T2", "kinetic_energy_and_motion": "O 92%; stretches Sb–O antisymmetrically"}, {"frequency_cm-1": 612, "symmetry": "A1", "kinetic_energy_and_motion": "O 95%; stretches Sb–O"}, {"frequency_cm-1": 625, "symmetry": "T2", "kinetic_energy_and_motion": "O 94%; stretches Sb–O"}, {"frequency_cm-1": 659, "symmetry": "E", "kinetic_energy_and_motion": "O 94%; stretches Sb–O"}, {"frequency_cm-1": 679, "symmetry": "T2", "kinetic_energy_and_motion": "O 94%; stretches Sb–O"}, {"frequency_cm-1": 679, "symmetry": "A1", "kinetic_energy_and_motion": "O 93%; stretches Sb–O"}], "optical_modes_by_where_symmetry_allows_them": {"Raman": "6A1 + 9E", "Raman and infrared": "17T2", "neither Raman nor infrared": "3A2 + 13T1"}}, "ground_state": {"method": "r²SCAN", "program": "dft", "energy_above_hull_meV_per_atom": 0, "magnetic_order": "ferrimagnetic", "kind_of_order_is_decided_in_this_method": false}, "notes_on_the_results": {"notes": ["The run for the Raman lines' strengths gave no result.", "A separate calculation of its harmonic spectrum, by frozen waves, found no imaginary mode at its own wavevectors.", "The remaining notes are on the crystal's structure and ground state.", "The magnetic order is undecided, since the lowest states are too close to rank with confidence."]}, "run_times": {"this_property": ["r²SCAN finite-difference Γ-point phonons with their ground state (40 atoms, 3×3×3 k-mesh, spin-polarised): 42 min on 16 vCPUs (Intel Xeon).", "PBEsol single point (40 atoms, 3×3×3 k-mesh, spin-polarised): 84 s on 4 vCPUs (Intel Xeon).", "PBEsol DFPT Raman tensors and χ⁽²⁾ with their ground state, stopped by an error (40 atoms, 3×3×3 k-mesh, spin-polarised): 27 min on 16 vCPUs (Intel Xeon).", "Together these used 18 vCPU-hours."]}}